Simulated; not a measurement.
{"formula": "K2YUTe4", "space_group": "P2/m", "property": "band gap", "method": {"name": "HSE06, without phonons or spin–orbit coupling", "program": "dft", "known_error": "We have no test on such magnets, and in our tests on four magnetic dioxides of actinides HSE06 missed the measured gap by 0.3 eV on average."}, "notes": ["Whether the gap is direct is judged in the zone of the magnetic cell, which is twice as large as the crystal's primitive cell and folds its bands.", "Spin–orbit coupling, which is left out, splits the 5f bands of uranium, and may change this gap markedly.", "HSE06 with spin–orbit coupling isn't set up here for magnets.", "The remaining notes are on the crystal's structure and ground state.", "A partly filled 5f shell has several states in r²SCAN, and a calculation can end in one that is up to 0.1 eV per atom above the lowest, with another gap and another ranking of the magnetic orders.", "The ground state's moments on uranium are the spins alone, without the orbital moments that spin–orbit coupling brings. The real moments on uranium, and their order, may be quite different, or they may vanish.", "Spin–orbit coupling, which is left out, splits the 5f bands of uranium, and may change the band gap markedly.", "r²SCAN+rVV10 can choose the wrong magnetic order, or give one to a crystal that really has none."], "values": {"band_gap_eV": 1.31, "gap_type": "direct", "least_direct_gap_eV": 1.31, "band_gap_with_spin_orbit_eV": null}, "structure": {"cell": {"a": 7.858, "b": 4.53, "c": 8.511, "beta": 107.86}, "sites": [["K", "1a", 0, 0, 0], ["K", "1e", 0.5, 0.5, 0], ["Y", "1f", 0, 0.5, 0.5], ["U", "1g", 0.5, 0, 0.5], ["Te", "2m", 0.2315, 0, 0.7133], ["Te", "2n", 0.2543, 0.5, 0.2833]], "relaxed_in": "r²SCAN+rVV10", "starting_structure": "a calculated one from the Alexandria database"}, "ground_state": {"method": "r²SCAN+rVV10", "program": "dft", "energy_above_hull_meV_per_atom": 3, "band_gap_eV": 0.37, "magnetic_order": "antiferromagnetic"}, "run_times": {"this_property": ["HSE06 single point with band energies, 2 runs (16 atoms, 18 k-points, bands at 6 k-points, spin-polarised): 12 to 28 min each on 32 vCPUs (Intel Xeon).", "PBEsol+U single point, 2 runs (16 atoms, 6 k-points, spin-polarised): 24 to 55 s each on 4 vCPUs (Intel Xeon).", "PBEsol+U search for the lowest filling of the orbitals (16 atoms, 6 k-points, spin-polarised, light settings): 5.8 min on 4 vCPUs (Intel Xeon).", "Together these used 22 vCPU-hours."]}}